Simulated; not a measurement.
{"formula": "KMoP2O7", "space_group": "P2_1/c", "property": "orbital make-up of the electronic states", "method": {"name": "r²SCAN+U (U = 2.7 eV on Mo), with Löwdin's projections of the states", "program": "our DFT code", "known_error": "In our tests on eleven compounds of Cr to Ni, VASP's U, which acts on other orbitals than our DFT code's, gave the d states 1 to 9 points more of the valence edge, in one made the lowest empty state another band's, and moved the d states' centre up by up to 0.4 eV and the anion's p down by up to 0.6 in the five where those were compared, while another choice of orbitals often changes a share by 10 to 60% of itself."}, "notes": ["Our DFT code projects the states on free atoms' orbitals, made orthogonal by Löwdin's method, and our own script averages over energy, so counts and shares are approximate.", "A shell's centre is the mean energy of the middle 80% of its filled states, over all its element's atoms, and its marks are the means around their 10% and 90% points. Its count includes its share of the bonds, so a formally empty shell has one too.", "What a shell has below the lowest energy that is counted, as in the 2s bands of N, O and F, is left out, so its count can be short.", "Energies are from the valence-band top, and states are counted down to −12 eV, or −17 for K 3p. A shell may have gaps between its marks, so its centre is a mean and needn't be a level. Weight in a distant band can pull a mark far out, and the centre too.", "The U lowers the filled states of the shell that it acts on and raises the empty ones, so these figures depend on its size.", "The shares of the highest filled and the lowest empty state are means over any states that are degenerate with them. Those within 0.3 eV can differ, since a flatter band nearby can outweigh that state.", "The rest of the states lies in shells that aren't named, such as most elements' outer s, or in no orbital, as between the atoms. Most metals' empty p shells aren't projected on, so their neighbours' counts and shares take in part of that weight.", "The remaining notes are on the crystal's structure and ground state.", "The gap in r²SCAN+U may be too narrow, but a U on Mo or W can also open a gap in a crystal that is really a metal.", "r²SCAN+U can choose the wrong magnetic order, or give one to a crystal that really has none."], "values": {"filled_shells": {"K 3p": {"electrons_per_atom": 6.0, "centre_eV": -12.48, "lower_mark_eV": -12.5, "upper_mark_eV": -12.4}, "Mo 4d": {"electrons_per_atom": 4.0, "centre_eV": -2.59, "lower_mark_eV": -7.0, "upper_mark_eV": -0.1}, "P 3p": {"electrons_per_atom": 1.1, "centre_eV": -6.56, "lower_mark_eV": -9.6, "upper_mark_eV": -3.5}, "O 2p": {"electrons_per_atom": 5.0, "centre_eV": -4.26, "lower_mark_eV": -7.8, "upper_mark_eV": -2.0}}, "shares_within_0.3_eV_of_the_valence_band_top_percent": {"Mo 4d": 57, "O 2p": 39, "P 3p": 2, "the rest": 3}, "shares_within_0.3_eV_of_the_conduction_band_bottom_percent": {"Mo 4d": 80, "O 2p": 7, "P 3p": 3, "the rest": 10}, "shares_of_the_highest_filled_state_percent": {"Mo 4d": 55, "O 2p": 40, "P 3p": 2, "the rest": 2}, "shares_of_the_lowest_empty_state_percent": {"Mo 4d": 81, "O 2p": 5, "P 3p": 5, "the rest": 10}}, "structure": {"cell": {"a": 7.395, "b": 10.463, "c": 8.411, "beta": 107.02}, "sites": [["K", "4e", 0.1738, 0.1753, 0.0591], ["Mo", "4e", 0.2333, 0.5996, 0.2602], ["P", "4e", 0.1318, 0.6011, 0.8259], ["P", "4e", 0.445, 0.6404, 0.6961], ["O", "4e", 0.0102, 0.0017, 0.2171], ["O", "4e", 0.0728, 0.7317, 0.7462], ["O", "4e", 0.1295, 0.5972, 0.0028], ["O", "4e", 0.3203, 0.6059, 0.5245], ["O", "4e", 0.345, 0.5739, 0.8229], ["O", "4e", 0.3574, 0.0847, 0.761], ["O", "4e", 0.4603, 0.7172, 0.2378]], "relaxed_in": "r²SCAN+U (U = 2.7 eV on Mo)", "starting_structure": "a measured one from the Crystallography Open Database"}, "ground_state": {"method": "r²SCAN+U", "program": "our DFT code", "energy_above_hull_meV_per_atom": 0, "magnetic_order": "antiferromagnetic"}, "notes_on_the_results": {"notes": ["The highest energy at which K 3p holds most of the states is −12.40 eV, and the next band begins 1.30 eV above that."]}, "run_times": {"this_property": ["Our DFT code, r²SCAN+U single point with density of states (88 atoms, 3×3×3 k-mesh, 168-point k-mesh for the density of states, spin-polarised): 18 min on 16 vCPUs (AMD EPYC)."]}}